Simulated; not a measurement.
{"formula": "Ba3Y2O6", "space_group": "I4/mmm", "property": "point defect", "of": {"defect": "interstitial H"}, "method": {"name": "DD-RSH-CAM supercell at one k-point, with the atoms held where r²SCAN left them after a search in PBEsol, and corrected for its size", "program": "VASP 6.6.1, with our DFT code for the band gap and the permittivities, and pydefect 0.10.1 for the correction", "known_error": "Hydrogen's levels were 0.13 eV from measured ones on average in eight semiconductors, though in wide gaps it came out deep where a shallow state is also seen."}, "notes": ["Charges from +1 to −1 were calculated, in a supercell of 55 atoms whose images lie 9.8 Å apart. There, at one mean-value k-point, away from Γ, VASP relaxed ten defect structures with PBEsol, and then, with r²SCAN, the best at each charge that the defect held. A relaxation stops, often at its first step in the second functional, once it is predicted to gain under 4 meV more in the first or 8 meV in the second, and that gain is counted. One that runs out of steps may have up to 50 meV left. The size correction (after Kumagai and Oba) uses a static permittivity of 21 to 59 by axis.", "Only its likeliest places were calculated, so a lower one may have been missed. Only the nearest neighbours are listed, so longer bonds may be left out.", "In our tests on nine oxides of Zn, Cd or main-group metals, DD-RSH-CAM's gap was always wider than the measured one, by 0.7 eV on average. So this gap may be too wide, and levels may lie nearer one edge or both than is given.", "The remaining notes are on the crystal's structure and ground state.", "The gap in r²SCAN is typically 20 to 30% too narrow, by our tests."], "caution": "The crystal's structure or ground state is in some doubt; see the notes after the results.", "values": {"host_band_gap_eV": 5.33, "stable_charges": [1, -1], "transition_levels": [{"charges": "+1/-1", "above_valence_band_eV": 3.48, "below_conduction_band_eV": 1.85}]}, "structure": {"cell": {"a": 4.374, "c": 21.475}, "sites": [["Ba", "2a", 0, 0, 0], ["Ba", "4e", 0, 0, 0.1828], ["Y", "4e", 0, 0, 0.3987], ["O", "4e", 0, 0, 0.3001], ["O", "8g", 0, 0.5, 0.0826]], "relaxed_in": "r²SCAN", "starting_structure": "a calculated one from the Materials Project"}, "ground_state": {"method": "r²SCAN", "program": "our DFT code", "energy_above_hull_meV_per_atom": 48, "magnetic_order": "none"}, "notes_on_the_results": {"notes": ["VASP then ran DD-RSH-CAM on three of the defect's structures and on the perfect cell, with the atoms held. Those are the states that were stable in r²SCAN or might become so, and the hybrid hasn't tested any other charge. The valence-band top is the perfect cell's highest level, moved by r²SCAN's step from its k-point to the true top, and the gap of 5.3 eV is DD-RSH-CAM's by our DFT code. DD-RSH-CAM's share of exact exchange falls from 100% at short range to 26% at long range, which is the inverse of the crystal's electronic permittivity, and is half way between at 0.4 Å.", "As the Fermi level rises through the gap, the defect's charge goes from +1 to −1. (+1/−1) lies 3.48 eV above the valence-band top and 1.85 eV below the conduction-band bottom. It takes more than one electron at once (negative U), and there the charge 0 lies 0.92 eV higher.", "Counting from the valence-band top, the study from r²SCAN's energies, in HSE06's gap of 4.0 eV, has (+1/−1) at 2.37 eV. That puts (+1/−1) 1.62 eV below HSE06's conduction-band bottom.", "At a charge of +1, it has 1 O at 1.02 Å. At a charge of −1, it has 2 Y at 2.17 Å.", "The remaining notes are on the crystal's structure and ground state.", "Learned potentials relaxed some other structures of this formula and put them higher, and DFT didn't calculate them, so one may still be lower."]}, "run_times": {"this_property": ["Our DFT code, r²SCAN DFPT permittivity and Born charges with their ground state (11 atoms, 72 k-points, further k-points of its own for the field's response): 8 s on 16 vCPUs (AMD EPYC).", "Our DFT code, RPA@r²SCAN dielectric matrix at one q-point with its ground state (11 atoms, 9 k-points, 857 empty bands, 150 eV screening cutoff): 18 s on 16 vCPUs (AMD EPYC).", "Our DFT code, DD-RSH-CAM single point (11 atoms, 64 k-points): 17 min on 16 vCPUs (AMD EPYC).", "Our DFT code, r²SCAN single point (11 atoms, 64 k-points): 3 s on 4 vCPUs (AMD EPYC 9R45).", "Our DFT code, HSE06 single point (11 atoms, 64 k-points): 11 min on 16 vCPUs (AMD EPYC).", "Our DFT code, r²SCAN single point with band energies (11 atoms, 147 k-points, bands at 4 k-points): 9 s on 4 vCPUs (AMD EPYC).", "Our DFT code, r²SCAN DFPT Γ-point phonons, permittivity and Born charges with their ground state (11 atoms, 72 k-points, further k-points of its own for the field's response): 20 s on 16 vCPUs (AMD EPYC).", "pydefect, finite-size charge corrections, 12 runs: 2 to 3 s each on 4 vCPUs (AMD EPYC), summing to 29 s.", "Its runs, timed or not, include those on the perfect crystal, and the semilocal search for the defect's structures."]}}